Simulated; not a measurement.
{"formula": "Ca3Fe4P4", "space_group": "I-43m", "property": "band gap", "method": {"name": "HSE06, without phonons or spin–orbit coupling", "program": "dft", "known_error": "In our tests on 44 magnetic insulators of 3d metals, HSE06 missed the measured gap, mostly an edge of absorption, by 0.7 eV on average, and was usually too wide."}, "notes": ["Whether the gap is direct is judged in the zone of the magnetic cell, which is twice as large as the crystal's primitive cell and folds its bands.", "HSE06 can open a false gap in a magnetic chalcogenide, pnictide or intermetallic compound of V, Cr, Fe, Co or Ni that is really a metal, or make a real gap far too wide: in one of our tests three times the measured one.", "The remaining notes are on the crystal's structure and ground state.", "r²SCAN puts the magnetic metals Cr, Fe and Co too low in energy beside many of their compounds, so one that has been made can seem unstable, most of all where that element is among its competing phases.", "r²SCAN's large moments can open a gap in a chalcogenide or pnictide of Fe, Co or Ni that is really a metal, as FeSe is, though a real gap may also be over twice as wide.", "r²SCAN can choose the wrong magnetic order, or give one to a crystal that really has none."], "structure": {"cell": {"a": 7.148}, "sites": [["Ca", "6b", 0, 0.5, 0.5], ["Fe", "8c", 0.1328, 0.1328, 0.1328], ["P", "8c", 0.3132, 0.3132, 0.3132]], "relaxed_in": "r²SCAN", "starting_structure": "a calculated one from the Alexandria database"}, "values": {"band_gap_eV": 1.05, "gap_type": "indirect", "least_direct_gap_eV": 1.15}, "ground_state": {"method": "r²SCAN", "program": "dft", "energy_above_hull_meV_per_atom": 56, "band_gap_eV": 0.45, "magnetic_order": "antiferromagnetic"}, "run_times": {"this_property": ["HSE06 single point with band energies (22 atoms, 3×3×3 k-mesh, bands at 3 k-points, spin-polarised): 59 s on 16 vCPUs (AMD EPYC)."]}}